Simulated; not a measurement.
{"formula": "AuZn2", "space_group": "Cmcm", "property": "electric field gradients and quadrupole couplings", "method": {"name": "r²SCAN", "program": "dft", "known_error": "These runs use's own PAW data, which differ from the ground state's."}, "notes": ["The gradients are for atoms at rest. Vzz is the tensor's principal value of largest size. A coupling is the size of eQVzz/h, for the isotope's tabulated quadrupole moment Q (Stone, IAEA, INDC(NDS)-0833, 2021). A site's number counts its element's sites in the structure's order.", "Spin–orbit coupling is left out, which can move the gradients at and beside Au. In our tests it moved some heavy elements' by next to nothing, and Bi's in Bi₂Se₃ by over half."], "caution": "Some of these results are doubtful; see the notes after them.", "structure": {"cell": {"a": 3.017, "b": 14.099, "c": 4.301}, "sites": [["Au", "4c", 0, 0.1117, 0.25], ["Zn", "4c", 0, 0.4435, 0.25], ["Zn", "4c", 0, 0.772, 0.25]], "relaxed_in": "r²SCAN", "starting_structure": "a calculated one from the Open Quantum Materials Database"}, "values": {"sites": {"Au": {"Vzz_1e21_V_per_m2": 1.21, "asymmetry": 0.1, "Vzz_axis": "along a (towards a neighbouring Au)", "isotope": "197Au", "quadrupole_coupling_size_MHz": 16.1, "highest_NQR_line_MHz": 8.05}, "Zn1": {"Vzz_1e21_V_per_m2": -2.19, "asymmetry": 0.14, "isotope": "67Zn", "quadrupole_coupling_size_MHz": 6.46, "highest_NQR_line_MHz": 1.93}, "Zn2": {"Vzz_1e21_V_per_m2": 2.41, "asymmetry": 0.12, "isotope": "67Zn", "quadrupole_coupling_size_MHz": 7.11, "highest_NQR_line_MHz": 2.13}}}, "ground_state": {"method": "r²SCAN", "program": "dft", "energy_above_hull_meV_per_atom": 20, "magnetic_order": "none"}, "notes_on_the_results": {"notes": ["At Au, a coarser mesh of k-points changes the gradient by 23%.", "By Löwdin's projections in the DFT code, Au's d orbitals hold 9.77 electrons, and dxy + dx²−y² − (dxz + dyz)/2 − dz² is −0.02, with z along the axis of Vzz. These counts move charge from anions to cations, so they compare only between sites with like neighbours, and to about 0.03 electron. A positive imbalance makes Vzz more positive, but uneven p orbitals, which aren't counted, often outweigh it.", "The gradient at Au is less sure than the known error says. Those of linear gold(I) were 11 to 38% too small, and those of square-planar gold(III) up to 1.9 mm/s off, most of all where the measured one is near zero.", "At Zn1 and Zn2, a coarser mesh of k-points may change the gradient by up to a quarter, or by 0.04 × 10²¹ V/m² where it is small.", "The remaining notes are on the crystal's structure and ground state.", "Another structure of this formula, one built by analogy with a form of Mg₂Au, in space group Pnma, lies 19 meV per atom below the crystal."]}, "run_times": {"this_property": ["r²SCAN single point with electric field gradients (6 atoms, 4,480 k-points): 32 s on 4 vCPUs (Intel Xeon).", "r²SCAN single point with electric field gradients on a coarser k-mesh as a check (6 atoms, 2,000 k-points): 16 s on 4 vCPUs (Intel Xeon).", "r²SCAN single point (6 atoms, 960 k-points): 12 s on 4 vCPUs (AMD EPYC).", "Together these used 4.0 vCPU-minutes."]}}